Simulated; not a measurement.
{"material": "Al0.75Sc0.25N with Hf on 6.25% of the cation sites and compensating vacancies on 2.08% of the cation sites, as a (0001) film at -3% biaxial strain", "series": ["Al0.75Sc0.25N with 3 Hf on cation sites and 1 cation vacancy, in a cell of 48 formula units, as a film: the strain changes", "Al0.75Sc0.25N with 3 X on cation sites and 1 cation vacancy, in a cell of 48 formula units, as a film at -3% strain: the element X changes"], "method": "Plane-wave PAW DFT in our DFT code, with static nuclei, in a neutral periodic cell of 48 formula units, Al32Sc12Hf3N48. Structures were searched with the learned potential PET-MAD, which also proposed the steps, and relaxed on r²SCAN+rVV10's forces at the k-point (¼, ¼, ¼). Values in r²SCAN, PBEsol and LDA are each relaxed again in that functional, on its own lattice, and HSE06's are single points on the r²SCAN+rVV10 structures. Energies, gaps and charges are taken on four k-points that include Γ, after a search for lower electronic states, which also tries spin in the main method, and in the others if the gap is narrow. A gap is between the last filled and the first empty level there, a defect's included. The smooth cutoff is centred at 570 eV, or 510 eV in HSE06. The film is a bulk cell with no surfaces, whose plane is held at this strain from the same composition's stress-free wurtzite phase (positive is tensile). Its height is free. The cations are in one fixed quasi-random arrangement. Coordinations are Hoppe's effective ones, with their weighted bond lengths. The dopants' and vacancies' sites aren't searched again in the reversed state, so it can differ in energy. Uniform reversal is a climbing elastic band on which the columns of atoms along c are held in step. The atoms are otherwise free. A barrier is its top over the starting state. That top wasn't tested for a second unstable direction, so a lower way may lie beside it. The polarisation is half the charge that a reversal moves along c, by Berry phases. Those phases, and the images' and the reversed state's energies, are at (¼, ¼, ¼). The steepest slope is the field along c at which the band's own path would run downhill throughout. Nothing is relaxed in a field, so it only estimates the intrinsic coercive field. Real films switch by nuclei and moving walls, at lower fields. The free path holds no atoms, and its barrier depends on the cell's size. It was searched with PET-MAD, on which its way between the saddles rests. The other methods have only the saddle that is highest in the main one.", "known_errors": ["The checks against measurements give mean differences, for r²SCAN+rVV10 unless another method is named. Our marks were set beforehand. A value's is in brackets, and changes between compositions or stresses have to be within 50% of their size, with 80% going the right way.", "The polarisation, against the remanent one of AlScN, AlBN, AlYN, AlGdN, GaScN and ZnMgO films: 7% off on 15 values (mark 10%); the changes are 37% off; 6 of 6 go the right way. This met our marks.", "The steepest slope of a uniform reversal's energy against its polarisation, in stress-free cells, against alloy films' coercive fields: 4.0 times as large on 9 values (mark 50%). This missed our marks. In clamped AlScN it's 6 times. Films switch by nuclei and moving walls.", "That slope's relative changes, against those of coercive fields: the changes are 39% off; 12 of 14 go the right way. This met our marks.", "Barriers have no measured values. Other dopants weren't checked, nor the effects of vacancies.", "VASP's r²SCAN+rVV10 differs by 1% on 6 barriers (of 228 meV per formula unit on average).", "In undoped crystals, on 24 barriers (of 409 meV per formula unit on average), the differences from the RPA are 3% for r²SCAN+rVV10, 4% for r²SCAN, 8% for PBEsol, 4% for LDA and 2% for HSE06.", "The free path is searched twice, the second time harder, and the lower sound one is kept. ", "Our DFT code warns that the Berry phases' mesh is coarse, but 2×2×4 k-points changed 7 polarisations by 0.2% at most.", "Another quasi-random arrangement of the dopants changed 12 uniform barriers by 4% on average, and 19 meV per formula unit at most."], "starting_state": {"r²SCAN+rVV10": {"a_A": 3.175, "c_A": 5.091, "c_over_a": 1.603, "mean_u": 0.389, "least_and_most_buckling_of_a_column_A": [0.08, 0.68], "volume_per_cation_site_A3": 22.23, "by_element": {"Al": {"coordination": 4.0, "bond_A": 1.88, "bader_charge_e": 2.5}, "Sc": {"coordination": 3.9, "bond_A": 2.055, "bader_charge_e": 1.87}, "Hf": {"coordination": 4.4, "bond_A": 2.066, "bader_charge_e": 2.34}, "N": {"coordination": 3.7, "bond_A": 1.918, "bader_charge_e": -2.28}}, "mean_stress_in_the_plane_GPa": -10.3}, "gap_eV": {"r²SCAN+rVV10": 2.7, "HSE06": 3.51}}, "uniform_reversal": {"by the layered hexagonal structure": {"motion": "Each buckled layer flattens, and buckles the other way.", "barrier_meV_per_formula_unit": {"r²SCAN+rVV10": 390.6, "r²SCAN": 395.6, "PBEsol": 344.1, "LDA": 345.7, "HSE06": 386.9}, "polarisation_uC_per_cm2": {"r²SCAN+rVV10": 119.8, "r²SCAN": 119.8, "PBEsol": 118.7, "LDA": 121.5}, "steepest_slope_as_a_field_there_and_back_MV_per_cm": {"r²SCAN+rVV10": [32.4, 32.7], "r²SCAN": [32.8, 33.3], "PBEsol": [28.5, 29.1], "LDA": [29.0, 29.0]}, "reversed_state's_energy_meV_per_formula_unit": {"r²SCAN+rVV10": 10.7, "r²SCAN": 9.8, "PBEsol": 9.0, "LDA": 8.7}, "r²SCAN+rVV10": {"anions'_mean_travel_against_the_cations_A": 1.136, "effective_charge_of_an_anion_over_that_travel_e": -2.93, "images": {"charge_switched_uC_per_cm2": [0.0, 3.5, 11.1, 27.7, 54.7, 87.0, 121.2, 154.1, 184.6, 210.0, 227.0, 235.6, 239.5], "energy_meV_per_formula_unit": [0.0, 7.3, 37.4, 106.6, 225.0, 342.7, 390.1, 346.0, 237.8, 125.5, 53.7, 19.7, 10.7], "largest_force_left_eV_per_A": 0.07}}, "top": {"r²SCAN+rVV10": {"a_A": 3.175, "c_A": 4.704, "c_over_a": 1.481, "mean_u": 0.5002, "least_and_most_buckling_of_a_column_A": [-0.06, 0.2], "volume_per_cation_site_A3": 20.54, "by_element": {"Al": {"coordination": 3.2, "bond_A": 1.797, "bader_charge_e": 2.51}, "Sc": {"coordination": 4.0, "bond_A": 2.007, "bader_charge_e": 1.85}, "Hf": {"coordination": 4.3, "bond_A": 2.005, "bader_charge_e": 2.33}, "N": {"coordination": 3.2, "bond_A": 1.844, "bader_charge_e": -2.28}}, "mean_stress_in_the_plane_GPa": -37.8}, "gap_eV": {"r²SCAN+rVV10": 2.21, "HSE06": 2.97}}}}, "lowest_free_path_found": {"search": "PET-MAD relaxed 10 paths, towards 1 reversed state. The one that was kept, by its r²SCAN+rVV10 top, began as the route by the layered hexagonal structure, taken by single columns. It has 19 high summits in PET-MAD, of which r²SCAN+rVV10 refined 1.", "barrier_meV_per_formula_unit": {"r²SCAN+rVV10": 78.3, "r²SCAN": 73.7, "PBEsol": 76.4, "LDA": 80.6, "HSE06": 71.6}, "r²SCAN+rVV10": {"barrier_eV_per_cell": 3.76, "barrier_over_the_lowest_uniform_one": 0.2, "columns_at_the_top": {"under a fifth of the way": 9, "on their way": 1, "over four fifths of the way": 14}}, "top": {"r²SCAN+rVV10": {"a_A": 3.175, "c_A": 5.211, "c_over_a": 1.641, "mean_u": 0.5242, "least_and_most_buckling_of_a_column_A": [-0.73, 0.7], "volume_per_cation_site_A3": 22.75, "by_element": {"Al": {"coordination": 3.9, "bond_A": 1.874, "bader_charge_e": 2.5}, "Sc": {"coordination": 3.9, "bond_A": 2.055, "bader_charge_e": 1.88}, "Hf": {"coordination": 4.3, "bond_A": 2.075, "bader_charge_e": 2.37}, "N": {"coordination": 3.6, "bond_A": 1.913, "bader_charge_e": -2.28}}, "mean_stress_in_the_plane_GPa": -9.5}, "gap_eV": {"r²SCAN+rVV10": 2.85, "HSE06": 3.64}}}, "changes": {"from": "Al0.75Sc0.25N with Hf on 6.25% of the cation sites and compensating vacancies on 2.08% of the cation sites, as a (0001) film at 0% biaxial strain", "the barrier to uniform reversal by the layered hexagonal structure, in meV per formula unit": {"r²SCAN+rVV10": 192.0, "r²SCAN": 187.9, "PBEsol": 186.8, "LDA": 192.4, "HSE06": 188.5, "methods_agree_on_the_sign": "yes"}, "the barrier on the lowest free path found, in meV per formula unit": {"r²SCAN+rVV10": 21.0, "r²SCAN": 17.3, "PBEsol": 23.9, "LDA": 27.2, "HSE06": 16.8, "methods_agree_on_the_sign": "yes"}, "the polarisation that reverses by the layered hexagonal structure, in μC/cm²": {"r²SCAN+rVV10": 18.0, "r²SCAN": 17.2, "PBEsol": 19.4, "LDA": 22.0, "methods_agree_on_the_sign": "yes"}}, "r²SCAN+rVV10_structure_at_the_top_by_the_layered_hexagonal_structure": {"cell_A": [[9.526, 0.0, 0.0], [0.0, 11.0, 0.0], [0.0, 0.0, 9.408]], "fractional_positions": {"Al": "0.9978 0.0080 0.9818; 0.1542 0.2596 0.9655; 0.0026 0.1625 0.2365; 0.1735 0.4072 0.2401; 0.9954 0.9979 0.4627; 0.1590 0.2501 0.4727; 0.9953 0.1608 0.7062; 0.1672 0.4188 0.6956; 0.0047 0.4931 0.9852; 0.1653 0.9269 0.2214; 0.9995 0.5009 0.4570; 0.1602 0.7525 0.4737; 0.9957 0.6706 0.7205; 0.1613 0.9226 0.7218; 0.3330 0.1747 0.2183; 0.5106 0.4081 0.2451; 0.5098 0.2440 0.4688; 0.3310 0.4932 0.9682; 0.4938 0.7472 0.9501; 0.4959 0.9178 0.2219; 0.4963 0.7554 0.4999; 0.4975 0.9196 0.7245; 0.8418 0.2431 0.9858; 0.6647 0.1577 0.2093; 0.6675 0.9964 0.4713; 0.8293 0.2393 0.4602; 0.6719 0.1539 0.7356; 0.8324 0.7537 0.9501; 0.8295 0.9197 0.2337; 0.8307 0.7530 0.4967; 0.6690 0.6751 0.7077; 0.8378 0.9214 0.7127", "Sc": "0.1559 0.7532 0.9650; 0.3280 0.0109 0.9713; 0.5072 0.2585 0.9688; 0.3308 0.0039 0.4705; 0.3290 0.1815 0.7189; 0.5305 0.4207 0.6767; 0.3337 0.6635 0.2146; 0.3429 0.4953 0.4622; 0.3243 0.6607 0.7211; 0.6715 0.9834 0.9756; 0.8290 0.4076 0.2418; 0.6552 0.6568 0.2843", "Hf": "0.9886 0.6722 0.2222; 0.8484 0.4110 0.6976; 0.6777 0.5133 0.9734", "N": "0.9957 0.9993 0.2301; 0.1646 0.2454 0.2309; 0.9988 0.1612 0.4656; 0.1569 0.4133 0.4649; 0.0002 0.0015 0.7154; 0.1393 0.2608 0.7092; 0.0035 0.1672 0.9783; 0.1669 0.4199 0.9728; 0.0139 0.4929 0.2284; 0.1623 0.7654 0.2122; 0.9957 0.6677 0.4632; 0.1529 0.9123 0.4645; 0.0190 0.5134 0.7167; 0.1489 0.7609 0.7297; 0.9771 0.6538 0.9817; 0.1547 0.9270 0.9801; 0.3333 0.0091 0.2244; 0.5037 0.2447 0.2133; 0.3331 0.1851 0.4800; 0.5243 0.4058 0.4585; 0.3291 0.9970 0.7206; 0.5215 0.2459 0.7251; 0.3191 0.1885 0.9603; 0.4983 0.4316 0.9676; 0.3406 0.4813 0.2291; 0.4982 0.7590 0.2286; 0.3275 0.6791 0.4751; 0.5077 0.9161 0.4797; 0.3366 0.4826 0.7041; 0.5008 0.7553 0.7211; 0.3357 0.6569 0.9645; 0.4874 0.9054 0.9684; 0.6626 0.9951 0.2194; 0.8318 0.2298 0.2298; 0.6672 0.1568 0.4673; 0.8467 0.4050 0.4759; 0.6679 0.9915 0.7290; 0.8312 0.2317 0.7190; 0.6828 0.1616 0.9790; 0.8513 0.4032 0.9767; 0.6603 0.4959 0.1929; 0.8146 0.7603 0.2309; 0.6632 0.6762 0.5010; 0.8324 0.9174 0.4764; 0.6929 0.5168 0.7466; 0.8380 0.7566 0.7152; 0.6651 0.6917 0.9485; 0.8558 0.9091 0.9713"}}, "run_times": ["one route's r²SCAN+rVV10 relaxations and elastic bands in our DFT code, with starts and steps from PET-MAD (95 atoms): 1,226 s on 8 vCPUs (AMD EPYC 9755).", "a search for paths with PET-MAD, and its r²SCAN+rVV10 saddles in our DFT code, 2 runs (95 atoms): 2,961 to 6,320 s each on 16 vCPUs (AMD EPYC 9755, Intel Xeon Platinum 8488C).", "r²SCAN+rVV10 single points in our DFT code, with a search for lower electronic states and Bader charges (95 atoms): 477 s on 8 vCPUs (AMD EPYC 9755).", "the phases, bands and saddle relaxed again in r²SCAN, in our DFT code, with steps from PET-MAD (95 atoms): 736 s on 8 vCPUs (AMD EPYC 9755).", "r²SCAN single points in our DFT code, with a search for lower electronic states (95 atoms): 216 s on 8 vCPUs (AMD EPYC 9755).", "the phases, bands and saddle relaxed again in PBEsol, in our DFT code, with steps from PET-MAD (95 atoms): 730 s on 8 vCPUs (AMD EPYC 9755).", "PBEsol single points in our DFT code, with a search for lower electronic states (95 atoms): 54 s on 8 vCPUs (AMD EPYC 9755).", "the phases, bands and saddle relaxed again in LDA, in our DFT code, with steps from PET-MAD (95 atoms): 707 s on 8 vCPUs (AMD EPYC 9755).", "LDA single points in our DFT code, with a search for lower electronic states (95 atoms): 62 s on 8 vCPUs (AMD EPYC 9755).", "HSE06 single points in our DFT code, with a search for lower electronic states (95 atoms): 32 s on one H100.", "r²SCAN+rVV10 single points in our DFT code, with a search for lower electronic states and Berry phases (95 atoms): 441 s on 8 vCPUs (AMD EPYC 9755).", "r²SCAN single points in our DFT code, with a search for lower electronic states and Berry phases (95 atoms): 507 s on 8 vCPUs (AMD EPYC 9755).", "PBEsol single points in our DFT code, with a search for lower electronic states and Berry phases (95 atoms): 115 s on 8 vCPUs (AMD EPYC 9755).", "LDA single points in our DFT code, with a search for lower electronic states and Berry phases (95 atoms): 122 s on 8 vCPUs (AMD EPYC 9755)."]}